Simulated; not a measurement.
{"material": "α-FeSi₂ on BP(001)", "family": "semiconductors under one contact", "design": {"semiconductor": "BP", "face": "(001)", "contact": "alpha-FeSi2"}, "name": "α-FeSi₂ on BP(001)", "semiconductor": "BP", "semiconductor_face": "(001)", "contact": "alpha-FeSi2", "contact_structure": "tetragonal", "contact_space_group": "P4/mmm", "spin": "none, so any magnetic order is left out", "terminating_element": null, "segregated_element": null, "method": "Periodic cells of alternating semiconductor and contact, each with two interfaces and its own orientation of the contact, which takes the strain. The learned potential PET-MAD chose each cell's endings and arrangement. Our DFT code then relaxed all but the semiconductor's middle in r²SCAN (PAW, 480 eV). A barrier joins r²SCAN's Fermi level to the bulk's HSE06 band edges through the electrostatic potential in that middle, with spin–orbit coupling in the valence edge. It and the interface energy are means of the cell's two interfaces. The interface energy is against the bulk semiconductor and the strained contact, whose strain energy is the learned potential's, at the chemical potentials given, which are in the middle of any range that is left free, and against the pure element for any added atoms. That with no reservoir has each cell at the potentials that favour it least, of those that the two crystals allow. A relaxation has settled once its forces are under 0.12 eV/Å and the next step promises under 0.03 eV, or once they are under 0.35 eV/Å and two steps have gained under 0.03 eV.", "check_against_measurements": {"summary": "The calculated electron barriers were compared with 84 published values, for cleanly laid metals and a few silicides on 16 semiconductors, and their difference between two semiconductors under one contact was 0.42 eV off (root mean square), or 0.38 eV without two partly finished cases. Diamond, SiC, GaN and ZnO were then set aside, as their barriers had been 0.6 to 1.2 eV off in separate checks of changing the contact, and on the other eleven it was 0.30 eV off, against 0.58 eV for predicting none, with barriers that were 0.16 eV too low on average, and nearly 0.4 eV on ZnS, ZnTe and CdTe. The difference between two contacts on one III–V crystal was worse than predicting none, and so was that between two nitrides or other such compounds on Si or Ge. On Ge, counting a later comparison, six of the seven contacts that were calculated under 0.35 eV measure 0.49 to 0.60. The ordered alloys, InAs, GaSb, AlSb, AlP, BP, BAs, BeTe, CdSe, the polar faces of CdS, compound contacts on any of these but Si and Ge, hole barriers, interface energies and the effect of changing the face are unchecked.", "properties": {"electron barrier": {"bar": "missed, with an error in a change of 0.42 eV, against a bar of 0.40 and 1.50 for predicting no change, once two partly finished cases are counted", "least_change_taken_as_resolved": "0.45 eV"}}, "failed": {"a barrier's change between two contacts on one III–V crystal": "an error in a change of 0.22 eV, against a bar of 0.40 and 0.17 for predicting no change", "a barrier's change between two nitrides or other such compounds on Si or Ge": "an error in a change of 0.36 eV, against a bar of 0.40 and 0.26 for predicting no change"}}, "notes": ["with one cell, the barrier is that of the arrangement found, and another search could give a different one", "every interface is clean and at 0 K; the search lets the outer 3 to 4 Å of each crystal mix, which for a reactive metal can take up most or all of the contact, as that may be only 11 Å thick", "the search is short and can miss the lowest arrangement, and the barriers have no image lowering or band bending", "the k-mesh is shifted to leave out the zone's centre, so states at a band's very edge aren't sampled; a negative barrier means that the Fermi level lies in the band, and its size is rough", "VASP supplied the band edges' small steps from the k-mesh to the true extrema, and the spin–orbit shift"], "caution": "Some of these results are doubtful; see the notes after them.", "electron_barrier_eV": 1.34, "hole_barrier_eV": 0.6, "hse06_band_gap_eV": 1.95, "interface_energy_J_per_m2": 2.41, "interface_energy_with_no_reservoir_J_per_m2": 3.09, "values_are": "means over the cells", "cells_without_a_result": 0, "barrier_standard_error_eV": 0.17, "barrier_standard_error_is": "from the difference between a cell's two interfaces", "chemical_potentials_against_the_elements_eV": {"B": -0.48, "P": -0.48, "Fe": -0.32, "Si": -0.16}, "cells": [{"contact_face": "(100)", "contact_strains_percent": [-0.7, -5.6], "area_angstrom2": 51.3, "formula": "B45Fe26P50Si40", "electron_barrier_eV": 1.34, "hole_barrier_eV": 0.6, "interface_energy_J_per_m2": 2.41, "rough_electron_barriers_at_the_semiconductors_upper_and_lower_faces_from_the_field_in_its_middle_eV": [1.51, 1.18], "k_mesh": [4, 4, 1], "largest_force_eV_per_angstrom": 0.062, "relaxation_settled": true, "thickest_mixed_layer_angstrom": 0.0, "contact_atoms": 66, "contact_atoms_over_3.6_angstrom_from_the_semiconductors": 40, "structure_from_the_learned_potential": {"lattice_angstrom": [[3.205, 6.409, 0.0], [-6.409, 3.205, 0.0], [-2.425, -0.483, 37.07]], "species": ["Fe", "Fe", "Fe", "Fe", "Si", "Si", "Si", "Si", "Si", "Si", "Si", "Si", "Fe", "Fe", "Fe", "Fe", "Fe", "Fe", "P", "P", "P", "P", "P", "B", "B", "B", "B", "B", "P", "P", "P", "P", "P", "B", "B", "B", "B", "B", "P", "P", "P", "P", "P", "B", "B", "B", "B", "B", "P", "P", "P", "P", "P", "B", "B", "B", "B", "B", "P", "P", "P", "P", "P", "B", "B", "B", "B", "B", "P", "P", "P", "P", "P", "B", "B", "B", "B", "B", "P", "P", "P", "P", "P", "B", "B", "B", "B", "B", "P", "P", "P", "P", "P", "B", "B", "B", "B", "B", "P", "P", "P", "P", "P", "B", "B", "B", "B", "B", "P", "P", "P", "P", "P", "Fe", "Fe", "Fe", "Fe", "Si", "Si", "Si", "Si", "Si", "Si", "Si", "Si", "Fe", "Fe", "Fe", "Fe", "Si", "Si", "Si", "Si", "Si", "Si", "Si", "Si", "Fe", "Fe", "Fe", "Fe", "Si", "Si", "Si", "Si", "Si", "Si", "Si", "Si", "Fe", "Fe", "Fe", "Fe", "Si", "Si", "Si", "Si", "Si", "Si", "Si", "Si"], "cartesian_positions_angstrom": [[2.004, 4.12, -14.572], [-1.964, 8.044, -14.548], [-0.395, 3.274, -14.546], [-2.779, 2.484, -14.518], [-5.192, 5.62, -13.327], [2.838, 5.765, -13.284], [-4.445, 3.31, -13.15], [-1.995, 4.19, -13.088], [0.328, 4.97, -13.082], [-0.335, 7.184, -13.058], [-1.223, 1.645, -13.038], [-2.866, 6.347, -12.998], [-1.908, 7.916, -11.761], [1.943, 4.415, -11.726], [-2.821, 2.725, -11.673], [-0.238, 3.11, -11.638], [-4.331, 4.946, -11.52], [-0.179, 0.456, -11.422], [-4.756, 3.113, -10.278], [-1.648, 3.932, -10.23], [1.553, 6.026, -10.196], [-1.668, 6.317, -10.149], [-4.759, 6.386, -10.032], [-0.029, 3.248, -9.121], [3.18, 6.39, -9.121], [-3.182, 3.245, -9.109], [-0.02, 6.374, -9.09], [-3.175, 6.391, -8.918], [-0.049, 1.602, -8.012], [-3.153, 1.609, -8.005], [-3.175, 8.034, -7.919], [-0.002, 4.808, -7.912], [-3.23, 4.79, -7.868], [-1.561, 8.031, -6.822], [-1.598, 1.598, -6.816], [-4.854, 4.807, -6.806], [1.613, 4.813, -6.793], [-1.604, 4.788, -6.776], [-4.812, 3.207, -5.67], [1.598, 3.205, -5.671], [1.602, 6.412, -5.67], [-1.596, 3.191, -5.661], [-1.593, 6.417, -5.678], [0.002, 6.412, -4.533], [-3.205, 3.207, -4.534], [-3.201, 6.411, -4.539], [-0.001, -0.003, -4.532], [0.001, 3.203, -4.528], [-3.205, 1.602, -3.399], [-3.205, 4.807, -3.399], [-3.205, 8.012, -3.399], [0.0, 1.602, -3.399], [0.0, 4.807, -3.399], [1.602, 4.807, -2.266], [-1.602, 1.602, -2.266], [-1.602, 4.807, -2.266], [-1.602, 8.012, -2.266], [-4.807, 4.807, -2.266], [1.602, 6.409, -1.133], [-1.602, 3.205, -1.133], [-1.602, 6.409, -1.133], [-4.807, 3.205, -1.133], [1.602, 3.205, -1.133], [-3.205, 6.409, 0.0], [0.0, 0.0, 0.0], [0.0, 3.205, 0.0], [0.0, 6.409, 0.0], [-3.205, 3.205, 0.0], [-3.205, 8.012, 1.133], [0.0, 1.602, 1.133], [0.0, 4.807, 1.133], [-3.205, 1.602, 1.133], [-3.205, 4.807, 1.133], [-1.602, 4.807, 2.266], [-1.602, 8.012, 2.266], [-4.807, 4.807, 2.266], [1.602, 4.807, 2.266], [-1.602, 1.602, 2.266], [-1.602, 6.409, 3.399], [-4.807, 3.205, 3.399], [1.602, 3.205, 3.399], [1.602, 6.409, 3.399], [-1.602, 3.205, 3.399], [0.003, 3.208, 4.53], [0.0, 6.409, 4.537], [-3.208, 3.201, 4.531], [-3.204, 6.408, 4.534], [-0.001, 0.002, 4.534], [-0.001, 4.804, 5.672], [-3.206, 1.605, 5.673], [-3.197, 4.801, 5.666], [-3.206, 8.012, 5.671], [-0.01, 1.608, 5.666], [-4.808, 4.806, 6.776], [-1.604, 7.977, 6.805], [1.602, 4.841, 6.805], [-1.596, 4.766, 6.816], [-1.612, 1.643, 6.816], [1.604, 3.215, 7.89], [-4.811, 3.192, 7.892], [-1.598, 6.34, 7.946], [1.592, 6.477, 7.946], [-1.605, 3.204, 8.03], [0.008, 0.05, 9.021], [-3.217, 6.36, 9.022], [-0.004, 6.409, 9.122], [0.049, 3.223, 9.118], [-3.257, 3.186, 9.123], [-3.208, 8.011, 10.018], [0.399, 4.85, 10.181], [0.451, 1.634, 10.185], [-0.406, 7.965, 10.184], [-3.662, 4.775, 10.187], [-2.905, 3.02, 11.575], [-0.312, 3.39, 11.578], [-1.956, 8.295, 11.718], [1.947, 4.528, 11.719], [-1.246, 1.885, 12.899], [-1.968, 4.522, 12.901], [1.265, 2.707, 12.974], [-4.479, 3.702, 12.978], [-2.782, 6.686, 12.984], [2.772, 6.131, 12.991], [-0.354, 7.512, 12.999], [0.344, 5.306, 13.0], [-2.812, 2.831, 14.355], [-0.406, 3.574, 14.355], [-1.999, 8.39, 14.409], [1.987, 4.422, 14.408], [-2.774, 6.7, 15.725], [1.229, 2.695, 15.716], [-0.366, 7.506, 15.724], [-1.174, 1.896, 15.703], [-2.04, 4.505, 15.709], [-4.443, 3.706, 15.722], [0.357, 5.304, 15.727], [2.766, 6.11, 15.732], [-2.809, 2.8, 17.093], [-2.006, 8.403, 17.111], [-0.408, 3.595, 17.09], [1.996, 4.399, 17.108], [-2.772, 6.697, 18.46], [1.234, 2.691, 18.458], [-0.37, 7.498, 18.459], [-1.171, 1.889, 18.445], [-2.042, 4.503, 18.455], [-4.446, 3.702, 18.461], [0.362, 5.304, 18.455], [2.766, 6.104, 18.466], [-2.811, 2.789, 19.815], [-2.009, 8.405, 19.826], [-0.407, 3.595, 19.807], [2.0, 4.395, 19.818], [-2.767, 6.692, 21.198], [1.23, 2.686, 21.206], [-0.371, 7.494, 21.202], [-1.169, 1.883, 21.164], [-2.052, 4.505, 21.181], [-4.458, 3.701, 21.194], [0.369, 5.311, 21.165], [2.769, 6.095, 21.216]]}, "structure_relaxed_in_r2scan": {"lattice_angstrom": [[3.205, 6.409, 0.0], [-6.409, 3.205, 0.0], [-2.48, -0.456, 37.317]], "species": ["Fe", "Fe", "Fe", "Fe", "Si", "Si", "Si", "Si", "Si", "Si", "Si", "Si", "Fe", "Fe", "Fe", "Fe", "Fe", "Fe", "P", "P", "P", "P", "P", "B", "B", "B", "B", "B", "P", "P", "P", "P", "P", "B", "B", "B", "B", "B", "P", "P", "P", "P", "P", "B", "B", "B", "B", "B", "P", "P", "P", "P", "P", "B", "B", "B", "B", "B", "P", "P", "P", "P", "P", "B", "B", "B", "B", "B", "P", "P", "P", "P", "P", "B", "B", "B", "B", "B", "P", "P", "P", "P", "P", "B", "B", "B", "B", "B", "P", "P", "P", "P", "P", "B", "B", "B", "B", "B", "P", "P", "P", "P", "P", "B", "B", "B", "B", "B", "P", "P", "P", "P", "P", "Fe", "Fe", "Fe", "Fe", "Si", "Si", "Si", "Si", "Si", "Si", "Si", "Si", "Fe", "Fe", "Fe", "Fe", "Si", "Si", "Si", "Si", "Si", "Si", "Si", "Si", "Fe", "Fe", "Fe", "Fe", "Si", "Si", "Si", "Si", "Si", "Si", "Si", "Si", "Fe", "Fe", "Fe", "Fe", "Si", "Si", "Si", "Si", "Si", "Si", "Si", "Si"], "cartesian_positions_angstrom": [[2.061, 4.098, -14.64], [-1.919, 8.04, -14.62], [-0.337, 3.237, -14.659], [-2.724, 2.456, -14.635], [-5.146, 5.59, -13.423], [2.9, 5.703, -13.309], [-4.379, 3.3, -13.231], [-1.95, 4.174, -13.204], [0.357, 4.953, -13.172], [-0.312, 7.173, -13.15], [-1.172, 1.612, -13.148], [-2.846, 6.33, -13.031], [-1.874, 7.913, -11.808], [1.938, 4.376, -11.779], [-2.756, 2.655, -11.824], [-0.251, 3.122, -11.796], [-4.418, 4.934, -11.547], [-0.176, 0.439, -11.46], [-4.712, 3.12, -10.3], [-1.676, 3.817, -10.236], [1.552, 6.027, -10.224], [-1.671, 6.277, -10.163], [-4.766, 6.363, -10.023], [-0.029, 3.254, -9.092], [3.152, 6.387, -9.147], [-3.197, 3.253, -9.046], [-0.026, 6.363, -9.11], [-3.177, 6.389, -8.939], [-0.054, 1.6, -8.002], [-3.162, 1.596, -7.989], [-3.168, 8.027, -7.931], [-0.006, 4.812, -7.906], [-3.235, 4.801, -7.851], [-1.57, 8.024, -6.821], [-1.602, 1.59, -6.813], [-4.858, 4.812, -6.802], [1.616, 4.816, -6.8], [-1.606, 4.796, -6.769], [-4.812, 3.207, -5.671], [1.593, 3.208, -5.67], [1.604, 6.411, -5.667], [-1.6, 3.192, -5.661], [-1.597, 6.417, -5.668], [0.002, 6.411, -4.532], [-3.207, 3.207, -4.534], [-3.206, 6.411, -4.538], [-0.0, -0.005, -4.533], [-0.001, 3.204, -4.529], [-3.205, 1.602, -3.399], [-3.205, 4.807, -3.399], [-3.205, 8.012, -3.399], [0.0, 1.602, -3.399], [0.0, 4.807, -3.399], [1.602, 4.807, -2.266], [-1.602, 1.602, -2.266], [-1.602, 4.807, -2.266], [-1.602, 8.012, -2.266], [-4.807, 4.807, -2.266], [1.602, 6.409, -1.133], [-1.602, 3.205, -1.133], [-1.602, 6.409, -1.133], [-4.807, 3.205, -1.133], [1.602, 3.205, -1.133], [-3.205, 6.409, 0.0], [0.0, 0.0, 0.0], [0.0, 3.205, 0.0], [0.0, 6.409, 0.0], [-3.205, 3.205, 0.0], [-3.205, 8.012, 1.133], [0.0, 1.602, 1.133], [0.0, 4.807, 1.133], [-3.205, 1.602, 1.133], [-3.205, 4.807, 1.133], [-1.602, 4.807, 2.266], [-1.602, 8.012, 2.266], [-4.807, 4.807, 2.266], [1.602, 4.807, 2.266], [-1.602, 1.602, 2.266], [-1.602, 6.409, 3.399], [-4.807, 3.205, 3.399], [1.602, 3.205, 3.399], [1.602, 6.409, 3.399], [-1.602, 3.205, 3.399], [-0.002, 3.21, 4.529], [-0.0, 6.409, 4.534], [-3.202, 3.199, 4.529], [-3.206, 6.408, 4.527], [0.001, 0.001, 4.527], [0.002, 4.812, 5.672], [-3.208, 1.598, 5.672], [-3.191, 4.8, 5.653], [-3.205, 8.011, 5.659], [-0.014, 1.608, 5.653], [-4.807, 4.806, 6.737], [-1.614, 7.972, 6.796], [1.612, 4.846, 6.796], [-1.593, 4.786, 6.816], [-1.612, 1.622, 6.816], [1.633, 3.21, 7.842], [-4.839, 3.198, 7.843], [-1.59, 6.356, 7.978], [1.589, 6.462, 7.979], [-1.603, 3.204, 7.984], [0.024, 0.052, 9.043], [-3.23, 6.357, 9.043], [-0.001, 6.408, 9.192], [0.101, 3.206, 9.011], [-3.307, 3.202, 9.011], [-3.205, 8.011, 10.061], [0.256, 4.728, 10.214], [0.438, 1.664, 10.204], [-0.257, 8.088, 10.214], [-3.644, 4.745, 10.204], [-2.857, 2.872, 11.912], [-0.349, 3.534, 11.912], [-1.965, 8.337, 11.804], [1.964, 4.478, 11.804], [-1.216, 1.884, 13.102], [-1.99, 4.52, 13.102], [1.241, 2.71, 13.163], [-4.447, 3.695, 13.163], [-2.771, 6.726, 13.114], [2.77, 6.088, 13.115], [-0.358, 7.518, 13.158], [0.356, 5.296, 13.158], [-2.808, 2.803, 14.595], [-0.399, 3.602, 14.596], [-2.01, 8.406, 14.568], [2.007, 4.407, 14.568], [-2.769, 6.697, 15.885], [1.232, 2.689, 15.889], [-0.363, 7.502, 15.884], [-1.165, 1.891, 15.881], [-2.042, 4.514, 15.882], [-4.439, 3.714, 15.887], [0.361, 5.312, 15.885], [2.766, 6.115, 15.885], [-2.806, 2.8, 17.281], [-2.005, 8.409, 17.273], [-0.402, 3.606, 17.282], [2.003, 4.402, 17.274], [-2.768, 6.697, 18.622], [1.236, 2.691, 18.623], [-0.37, 7.497, 18.615], [-1.167, 1.89, 18.609], [-2.042, 4.514, 18.617], [-4.446, 3.714, 18.616], [0.365, 5.315, 18.615], [2.762, 6.114, 18.618], [-2.807, 2.797, 19.976], [-2.01, 8.422, 19.979], [-0.402, 3.605, 19.979], [2.006, 4.394, 19.986], [-2.773, 6.69, 21.368], [1.227, 2.692, 21.386], [-0.378, 7.49, 21.334], [-1.165, 1.889, 21.317], [-2.052, 4.514, 21.346], [-4.458, 3.716, 21.354], [0.364, 5.318, 21.333], [2.763, 6.108, 21.366]]}}], "notes_on_the_results": {"notes": ["in cell 1 the two interfaces together are rich in the semiconductor's anions, as the search could choose among a face's endings and add atoms; a real contact with fewer to draw on could have another barrier", "the search could add or remove atoms at the chemical potentials given, as if from a reservoir, and the interface energy includes what that gained; had the two crystals been their only source, with pure elements left over, the same cells would give 3.09 J/m², or less if those elements reacted in turn"]}, "run_times": ["structure search with the learned potential PET-MAD, 3 runs (128 to 188 atoms): 697 to 1,361 s each on 16 vCPUs (AMD EPYC).", "r²SCAN relaxation in our DFT code (161 atoms): 153 s on 16 vCPUs (AMD EPYC).", "r²SCAN single point in our DFT code (161 atoms): 367 s on 16 vCPUs (AMD EPYC)."]}